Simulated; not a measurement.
{"formula": "Sc4Zr3O12", "space_group": "P-1", "property": "phonon spectrum", "method": {"name": "harmonic phonons by finite displacements in r²SCAN", "program": "The DFT code for the forces and phonopy 4.13 for the interpolation, with our own scripts for the force constants and sums", "known_error": "In our tests of r²SCAN on insulators without moments, the highest optical frequency at Γ, without any longitudinal shift, was typically 1.3% from the measured one (91 crystals) and the entropy at 298 K 1.2% (62), with nine in ten within about 6 and 4%, but one soft polar mode was 30% too low."}, "notes": ["The force constants are from frozen waves at 8 distinct wavevectors, on a superlattice that is at least 12 Å across.", "The LO–TO splitting is from Born charges and ε∞ found by perturbation theory with r²SCAN.", "The optical frequencies at Γ are without the shift of the longitudinal modes.", "The sums over the modes are given whether or not the crystal survives to each temperature, and leave out anharmonicity and thermal expansion.", "An instability between the calculated wavevectors could be missed, as could a weak one to a uniform strain.", "The Debye temperature is that of a Debye spectrum with the same mean frequency, and can lie far from the usual one, which rests on the sound waves.", "The dispersion's lines are in the reciprocal axes of the conventional cell, and run from Γ up to the wave that doubles the primitive cell. A point with * is interpolated, which is least sure for the lowest branches, and can make a real mode imaginary. At ζ = 0 the longitudinal modes have their shift for that direction. Only the lowest and the highest modes are listed, and … stands for the rest.", "Wavevectors q are in the reciprocal axes of the conventional cell.", "The remaining notes are on the crystal's structure and ground state.", "The gap in r²SCAN is typically 20 to 30% too narrow, by our tests."], "values": {"has_imaginary_modes": false, "highest_frequency_cm-1": 755, "optical_frequencies_at_gamma_cm-1": [101, 103, 108, 113, 126, 132, 137, 138, 141, 143, 144, 150, 152, 162, 169, 176, 180, 182, 182, 189, 189, 196, 200, 214, 218, 229, 236, 240, 243, 247, 252, 254, 258, 262, 279, 286, 291, 296, 301, 304, 304, 309, 309, 320, 325, 325, 330, 332, 333, 342, 343, 351, 353, 355, 358, 361, 367, 368, 372, 374, 380, 382, 388, 391, 391, 399, 402, 405, 409, 419, 421, 425, 429, 429, 436, 436, 444, 446, 460, 461, 473, 489, 492, 498, 506, 515, 519, 525, 526, 539, 540, 543, 552, 555, 566, 570, 573, 578, 591, 594, 615, 618, 648, 655, 668, 672, 683, 683, 709, 740, 750], "highest_longitudinal_frequency_at_gamma_cm-1": 755, "frequencies_at_zone_boundary_cm-1": {"q = (0, 0, 1/2)": [56, 60, 64, 64, 96, 98, 121, 127, 130, 139, 139, 144, 147, 147, 153, 156, 161, 163, 167, 177, 180, 186, 193, 194, 202, 204, 212, 218, 226, 227, 231, 232, 242, 248, 260, 270, 272, 279, 285, 297, 298, 304, 310, 311, 312, 320, 320, 327, 327, 331, 332, 333, 343, 346, 349, 351, 358, 359, 363, 364, 372, 372, 375, 380, 383, 388, 391, 396, 404, 404, 407, 408, 416, 418, 420, 434, 436, 440, 448, 457, 459, 464, 471, 477, 494, 495, 512, 514, 520, 522, 527, 531, 544, 545, 546, 558, 568, 570, 570, 576, 587, 593, 612, 615, 641, 658, 665, 667, 684, 686, 715, 716, 745, 748], "q = (1/2, 1/2, 0)": [58, 68, 71, 79, 86, 119, 125, 128, 132, 132, 145, 153, 154, 162, 163, 164, 168, 172, 175, 185, 187, 190, 196, 204, 206, 212, 215, 221, 231, 239, 241, 242, 246, 246, 248, 252, 252, 275, 277, 280, 289, 300, 301, 305, 307, 313, 318, 320, 323, 324, 327, 330, 332, 335, 336, 340, 341, 343, 347, 360, 366, 367, 370, 373, 378, 394, 399, 399, 408, 411, 412, 414, 422, 430, 431, 433, 434, 446, 453, 453, 456, 458, 477, 481, 481, 486, 494, 502, 506, 532, 536, 546, 548, 550, 553, 561, 568, 570, 571, 575, 586, 607, 613, 627, 639, 655, 656, 681, 694, 694, 705, 720, 748, 748], "q = (1/2, 1/2, 1/2)": [61, 75, 77, 79, 98, 99, 124, 125, 130, 131, 143, 145, 154, 156, 160, 164, 171, 175, 177, 178, 189, 201, 201, 207, 207, 214, 219, 223, 229, 229, 237, 240, 245, 248, 250, 253, 263, 265, 278, 280, 286, 302, 303, 307, 310, 312, 312, 317, 323, 325, 328, 329, 331, 331, 340, 340, 346, 347, 352, 356, 358, 359, 371, 371, 387, 389, 396, 401, 404, 411, 414, 417, 424, 425, 431, 434, 435, 442, 451, 454, 459, 466, 474, 478, 487, 489, 495, 495, 513, 525, 539, 539, 547, 549, 558, 565, 566, 567, 577, 578, 590, 594, 616, 626, 640, 641, 678, 679, 688, 693, 708, 718, 747, 749], "q = (0, 1/2, 0)": [66, 87, 97, 104, 106, 116, 122, 125, 133, 133, 137, 142, 148, 150, 159, 161, 164, 164, 169, 171, 185, 188, 188, 204, 207, 211, 218, 219, 222, 224, 234, 238, 252, 259, 263, 264, 268, 269, 281, 286, 287, 296, 297, 299, 305, 314, 314, 318, 320, 326, 327, 334, 335, 340, 348, 349, 349, 352, 359, 360, 364, 364, 373, 380, 384, 391, 397, 401, 404, 408, 410, 419, 419, 428, 429, 432, 432, 436, 451, 455, 457, 475, 478, 484, 489, 496, 496, 505, 512, 517, 526, 542, 546, 551, 556, 558, 564, 569, 573, 574, 591, 613, 614, 631, 634, 637, 665, 667, 689, 693, 708, 713, 748, 750], "q = (1/2, 0, 0)": [72, 83, 96, 104, 107, 122, 127, 128, 133, 135, 139, 143, 146, 148, 155, 157, 164, 167, 171, 172, 185, 188, 195, 197, 208, 212, 214, 214, 220, 227, 237, 237, 250, 250, 257, 259, 266, 278, 285, 290, 295, 299, 304, 306, 307, 311, 312, 318, 321, 325, 331, 335, 337, 338, 341, 344, 345, 353, 358, 361, 362, 365, 368, 373, 383, 386, 392, 394, 409, 411, 414, 419, 425, 428, 433, 439, 441, 441, 447, 456, 465, 475, 481, 482, 483, 489, 503, 504, 510, 520, 523, 539, 542, 544, 554, 554, 561, 570, 570, 578, 583, 606, 614, 619, 643, 647, 671, 678, 680, 694, 702, 717, 749, 750], "q = (0, 1/2, 1/2)": [76, 82, 89, 91, 107, 113, 121, 130, 132, 137, 141, 145, 148, 150, 159, 160, 162, 165, 166, 182, 188, 188, 198, 200, 205, 209, 215, 216, 224, 230, 236, 237, 252, 253, 258, 266, 271, 271, 274, 277, 285, 294, 298, 300, 308, 310, 314, 316, 324, 325, 329, 332, 333, 338, 342, 353, 354, 356, 363, 364, 369, 375, 378, 381, 386, 391, 395, 396, 402, 403, 408, 418, 418, 424, 429, 430, 431, 442, 448, 450, 455, 474, 482, 488, 492, 493, 495, 501, 514, 515, 534, 540, 547, 548, 556, 558, 567, 568, 573, 573, 593, 611, 617, 627, 634, 638, 660, 667, 686, 698, 710, 712, 748, 750], "q = (1/2, 0, 1/2)": [82, 93, 95, 105, 108, 110, 117, 123, 132, 137, 137, 140, 147, 156, 157, 165, 166, 169, 172, 173, 181, 185, 189, 196, 205, 210, 211, 221, 226, 226, 242, 245, 253, 255, 257, 263, 268, 272, 282, 285, 294, 295, 301, 302, 304, 309, 318, 318, 321, 328, 330, 333, 339, 340, 344, 346, 346, 348, 353, 359, 362, 367, 368, 370, 378, 387, 388, 402, 403, 411, 421, 422, 426, 429, 431, 432, 438, 443, 454, 457, 462, 476, 480, 482, 487, 490, 500, 503, 508, 510, 533, 535, 546, 547, 554, 555, 562, 564, 573, 578, 584, 597, 611, 634, 634, 659, 670, 671, 685, 685, 709, 716, 749, 750]}, "dispersion_cm-1": {"(ζ, 0, 0)": {"ζ = 0": [0, 0, 0, 101, 104, 108, 114, 126, 134, 138, 138, 142, 144, 151, 152, 156, 162, "…", 683, 709, 727, 740, 752], "ζ = 1/4*": [56, 64, 82, 87, 95, 113, 119, 132, 135, 137, 139, 143, 148, 152, 155, "…", 687, 712, 718, 746, 751], "ζ = 1/2": [72, 83, 96, 103, 107, 122, 127, 128, 133, 135, 139, 143, 146, 148, 155, "…", 694, 702, 717, 749, 751]}, "(0, ζ, 0)": {"ζ = 0": [0, 0, 0, 101, 103, 108, 114, 126, 132, 138, 138, 141, 144, 151, 151, 159, 162, "…", 683, 709, 729, 740, 751], "ζ = 1/4*": [57, 64, 88, 93, 102, 111, 120, 125, 128, 134, 135, 139, 149, 151, 155, "…", 690, 710, 718, 745, 750], "ζ = 1/2": [66, 87, 97, 104, 106, 116, 122, 125, 133, 133, 137, 142, 148, 150, 159, "…", 693, 708, 713, 748, 750]}, "(0, 0, ζ)": {"ζ = 0": [0, 0, 0, 101, 103, 108, 113, 126, 134, 137, 138, 143, 144, 151, 152, 155, 162, "…", 683, 709, 727, 740, 750], "ζ = 1/4*": [30, 33, 53, 83, 90, 113, 121, 126, 133, 134, 139, 144, 145, 151, 152, "…", 685, 711, 723, 742, 749], "ζ = 1/2": [56, 60, 64, 64, 96, 98, 121, 127, 130, 139, 139, 144, 147, 147, 153, "…", 686, 715, 716, 745, 748]}}, "density_of_states": {"bin_width_cm-1": 40, "percent_of_modes": [0, 2, 4, 8, 8, 7, 7, 8, 10, 8, 8, 5, 6, 5, 5, 3, 3, 3, 2]}, "mean_frequency_cm-1": 367, "mean_frequency_by_element_cm-1": {"Sc": 272, "Zr": 223, "O": 435}, "debye_temperature_of_the_mean_frequency_K": 704, "widest_gap_cm-1": 0, "zero_point_energy_meV_per_atom": 68.2, "vibrational_free_energy_meV_per_atom": {"50 K": 68, "100 K": 67, "200 K": 60, "298 K": 45, "600 K": -35, "1000 K": -197}, "vibrational_entropy_J_per_K_mol_atoms": {"50 K": 0.8, "100 K": 3.5, "200 K": 10.8, "298 K": 17.5, "600 K": 32.5, "1000 K": 44.6}, "isochoric_heat_capacity_J_per_K_mol_atoms": {"50 K": 1.9, "100 K": 6.6, "200 K": 14.7, "298 K": 18.9, "600 K": 23.1, "1000 K": 24.3}, "isochoric_specific_heat_at_298_K_J_per_g_K": 0.558, "mean_on_site_force_constant_N_per_m": {"Sc": 234, "Zr": 352, "O": 202}, "rms_displacement_along_one_axis_at_298_K_Å": {"Sc": 0.071, "Zr": 0.063, "O": 0.08}, "rms_displacement_along_one_axis_at_0_K_Å": {"Sc": 0.042, "Zr": 0.033, "O": 0.055}, "rms_displacement_by_axis_at_298_K_Å": {"Sc": {"a": 0.07, "b": 0.075, "c": 0.071}, "Zr": {"a": 0.066, "b": 0.06, "c": 0.064}, "O": {"a": 0.08, "b": 0.08, "c": 0.079}}}, "structure": {"cell": {"a": 6.165, "b": 6.194, "c": 12.251, "alpha": 99.39, "beta": 99.42, "gamma": 99.76}, "sites": [["Sc", "2i", 0.1051, 0.3227, 0.3192], ["Sc", "2i", 0.1071, 0.316, 0.821], ["Sc", "2i", 0.1778, 0.8586, 0.9456], ["Sc", "2i", 0.3626, 0.3954, 0.5938], ["Zr", "2i", 0.1855, 0.8587, 0.4435], ["Zr", "2i", 0.3605, 0.3882, 0.0946], ["Zr", "2i", 0.4937, 0.9958, 0.7513], ["O", "2i", 0.0744, 0.1766, 0.4599], ["O", "2i", 0.0807, 0.4291, 0.1596], ["O", "2i", 0.078, 0.4167, 0.659], ["O", "2i", 0.0834, 0.1807, 0.9618], ["O", "2i", 0.176, 0.8991, 0.7785], ["O", "2i", 0.1806, 0.9059, 0.2806], ["O", "2i", 0.3216, 0.5825, 0.4637], ["O", "2i", 0.3227, 0.5817, 0.9637], ["O", "2i", 0.4047, 0.0599, 0.0881], ["O", "2i", 0.4131, 0.0604, 0.5883], ["O", "2i", 0.4364, 0.326, 0.2886], ["O", "2i", 0.4405, 0.317, 0.7994]], "relaxed_in": "r²SCAN", "starting_structure": "a calculated one from the Materials Project"}, "ground_state": {"method": "r²SCAN", "program": "dft", "energy_above_hull_meV_per_atom": 20, "magnetic_order": "none"}, "notes_on_the_results": {"notes": ["The zone's boundary is listed only where a wave doubles the cell. The softest mode there has 44% of its kinetic energy on Zr, 29% on O and 27% on Sc.", "The spectrum has no gap wider than 6 cm⁻¹."]}, "run_times": {"this_property": ["r²SCAN single point, 523 runs: from 10 s (38 atoms, 32 k-points) to 89 s (76 atoms, 16 k-points) on 16 vCPUs, summing to 4.4 h.", "r²SCAN DFPT permittivity and Born charges with their ground state (38 atoms, 24 k-points, further k-points of its own for the field's response): 33 s on 16 vCPUs (AMD EPYC).", "phonopy, phonon spectrum and thermal properties from given force constants (38 atoms): 18 s on 4 vCPUs (AMD EPYC).", "phonopy, phonon density of states from given force constants (38 atoms): 7 s on 4 vCPUs (AMD EPYC).", "phonopy, phonon dispersion from given force constants (38 atoms): 2 s on 4 vCPUs (AMD EPYC).", "Together these used 70 vCPU-hours."]}}